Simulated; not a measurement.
{"formula": "Li4AgCl5", "space_group": "P3m1", "property": "band gap", "method": {"name": "HSE06, without phonons or spin–orbit coupling, but for the values that name the coupling", "program": "dft", "known_error": "In our tests on 80 compounds of Cu or Ag, HSE06 missed the measured gap by 0.35 eV on average, and was usually too narrow."}, "structure": {"cell": {"a": 3.926, "c": 32.395}, "sites": [["Li", "1a", 0, 0, 0], ["Li", "1a", 0, 0, 0.1915], ["Li", "1a", 0, 0, 0.3834], ["Li", "1a", 0, 0, 0.5752], ["Li", "1a", 0, 0, 0.7878], ["Li", "1b", "1/3", "2/3", 0.0956], ["Li", "1b", "1/3", "2/3", 0.2875], ["Li", "1b", "1/3", "2/3", 0.4793], ["Ag", "1b", "1/3", "2/3", 0.6762], ["Ag", "1b", "1/3", "2/3", 0.8883], ["Cl", "1a", 0, 0, 0.1188], ["Cl", "1a", 0, 0, 0.3106], ["Cl", "1a", 0, 0, 0.5025], ["Cl", "1a", 0, 0, 0.7146], ["Cl", "1a", 0, 0, 0.9269], ["Cl", "1b", "1/3", "2/3", 0.0229], ["Cl", "1b", "1/3", "2/3", 0.2147], ["Cl", "1b", "1/3", "2/3", 0.4065], ["Cl", "1b", "1/3", "2/3", 0.5977], ["Cl", "1b", "1/3", "2/3", 0.8099]], "relaxed_in": "r²SCAN", "starting_structure": "a calculated one from the Alexandria database"}, "values": {"band_gap_eV": 3.66, "gap_type": "direct", "valence_top_at": "Γ", "conduction_bottom_at": "Γ", "least_direct_gap_eV": 3.66, "band_gap_with_spin_orbit_eV": 3.62}, "ground_state": {"method": "r²SCAN", "program": "dft", "energy_above_hull_meV_per_atom": 16, "band_gap_eV": 2.66, "magnetic_order": "none"}, "notes_on_the_results": {"notes": ["The gap with spin–orbit coupling is HSE06's, less the 0.04 eV that the coupling takes from the gap in r²SCAN on this structure."]}, "run_times": {"this_property": ["HSE06 single point with band energies (20 atoms, 36 k-points, bands at 2 k-points): 83 s on 16 vCPUs (Intel Xeon).", "r²SCAN+SOC single point with band energies (20 atoms, 36 k-points, with a search for the band edges over many further k-points): 81 s on 16 vCPUs (Intel Xeon).", "Together these used 44 vCPU-minutes.", "Of these, the runs added for a study of the band edges with spin–orbit coupling (methods run: r²SCAN+SOC) used 22 vCPU-minutes.", "A calculation may also rest on runs that weren't added for it."]}}